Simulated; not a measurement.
{"formula": "Na5Nd4Si4O16F", "space_group": "I-4", "property": "band gap under pressure", "method": {"name": "r²SCAN, from cells of slightly less and more volume with the shape and atoms relaxed, at 0 K", "program": "our DFT code", "known_error": "In our tests of r²SCAN on nine mostly stiff crystals without moments, the gap's dE/d ln V was on average 1.0 eV from the measured one and its dE/dP 7 meV per GPa, though a soft crystal's error per GPa can be many times that; none of those tests used our PAW files with 4f in the core."}, "notes": ["With 4f held in the core, the band edges are those of the other electrons, and the real crystal may have a 4f level between them.", "The remaining notes are on the crystal's structure and ground state.", "Nd is calculated as trivalent, with its 4f electrons held in the core, so their moment and levels are left out. Its PAW file is pslibrary's, regenerated with an added f projector that was set by agreement with VASP.", "The gap in r²SCAN is usually too narrow, but the 4f levels that are left out, above all Pr's and Tb's, can really lie inside a wide gap, and make the real one narrower still."], "structure": {"cell": {"a": 11.922, "c": 5.483}, "sites": [["Na", "2a", 0, 0, 0], ["Na", "8g", 0.0887, 0.3944, 0.4849], ["Nd", "8g", 0.1171, 0.8159, 0.4788], ["Si", "8g", 0.1016, 0.2476, 0.9905], ["O", "8g", 0.0362, 0.2155, 0.7396], ["O", "8g", 0.0464, 0.184, 0.2231], ["O", "8g", 0.106, 0.3835, 0.0293], ["O", "8g", 0.2021, 0.7697, 0.0532], ["F", "2b", 0, 0, 0.5]], "relaxed_in": "r²SCAN", "starting_structure": "a calculated one from the Materials Project"}, "values": {"gap_slope_with_pressure_meV_per_GPa": 62.7, "gap_slope_with_log_volume_eV": -6.37, "least_direct_gap_slope_with_log_volume_eV": -6.35, "hydrostatic_bulk_modulus_GPa": 102}, "ground_state": {"method": "r²SCAN", "program": "our DFT code", "energy_above_hull_meV_per_atom": 0, "band_gap_eV": 5.35, "magnetic_order_without_4f_moments": "none"}, "notes_on_the_results": {"notes": ["With 2% less and more volume (steps of 0.02 in ln V), and the shape and atoms relaxed, the pressure changes by +2.11 and −1.95 GPa, which is a bulk modulus of 102 GPa. Each 1% of volume changes a by 0.34% and c by 0.32%.", "The r²SCAN gap changes by +129 meV when squeezed and by −126 meV when stretched, so dE/d ln V is −6.37 eV and dE/dP is 62.7 meV per GPa.", "The least direct gap changes by +128 meV when squeezed and by −126 meV when stretched, so its dE/d ln V is −6.35 eV and its dE/dP is 62.4 meV per GPa."]}, "run_times": {"this_property": ["Our DFT code, r²SCAN relaxation in a fixed cell, 7 runs (30 atoms, 160 k-points): from 29 s (2 steps) to 56 s (6 steps) on 16 vCPUs (AMD EPYC), summing to 5.0 min.", "Our DFT code, r²SCAN single point with band energies, 3 runs (30 atoms, 24 k-points, bands at 18 k-points): 10 to 13 s each on 16 vCPUs (AMD EPYC), summing to 34 s.", "Together these used 89 vCPU-minutes."]}}